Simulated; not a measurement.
{"formula": "ThMgGe2", "space_group": "I4/mmm", "property": "orbital make-up of the electronic states", "method": {"name": "r²SCAN, with Löwdin's projections of the states", "program": "our DFT code", "known_error": "In our tests on 61 crystals, our DFT code and VASP agreed within 0.05 eV on a centre and 1 point on a share nine times in ten, but another choice of orbitals often changes a share by 10 to 60% of itself, and typically moves a centre by 0.1 eV, or by 0.3 for an early metal's d and 0.7 for a metal's p."}, "notes": ["Our DFT code projects the states on free atoms' orbitals, made orthogonal by Löwdin's method, and our own script averages over energy, so counts and shares are approximate.", "A shell's centre is the mean energy of the middle 80% of its filled states, over all its element's atoms, and its marks are the means around their 10% and 90% points. Its count includes its share of the bonds, so a formally empty shell has one too.", "Energies are from the Fermi level, and states are counted down to −12 eV, or −17 for Th 6d, Ge 4s and Ge 4p. A shell may have gaps between its marks, so its centre is a mean and needn't be a level. Weight in a distant band can pull a mark far out, and the centre too.", "Densities of states are of both spins, and are converged to about 5%, except beside narrow peaks and in dips. Those at the Fermi level are averaged over about 0.1 eV, so beside a steep edge they take in its tail.", "The rest of the states lies in shells that aren't named, such as most elements' outer s, or in no orbital, as between the atoms. Most metals' empty p shells aren't projected on, so their neighbours' counts and shares take in part of that weight.", "The d shell of Th is wide enough to take in part of the neighbours' states, so its weight in the filled states and at the Fermi level can be too high.", "The f shell of Th is empty in the free atom, so its count is mixed in from other states, and its weight in the filled states and at the Fermi level depends much on the projection.", "These states are calculated without spin–orbit coupling, which would split Th 5f and Th 6d."], "structure": {"cell": {"a": 4.146, "c": 21.193}, "sites": [["Th", "4e", 0, 0, 0.1074], ["Mg", "4d", 0, 0.5, 0.25], ["Ge", "4c", 0, 0.5, 0], ["Ge", "4e", 0, 0, 0.3356]], "relaxed_in": "r²SCAN", "starting_structure": "a calculated one from the Alexandria database"}, "values": {"filled_shells": {"Th 6d": {"electrons_per_atom": 2.8, "centre_eV": -2.76, "lower_mark_eV": -8.1, "upper_mark_eV": -0.9}, "Th 5f": {"electrons_per_atom": 0.5, "centre_eV": -1.45, "lower_mark_eV": -4.9, "upper_mark_eV": -0.4}, "Ge 4s": {"electrons_per_atom": 1.4, "centre_eV": -8.22, "lower_mark_eV": -9.5, "upper_mark_eV": -4.6}, "Ge 4p": {"electrons_per_atom": 3.1, "centre_eV": -2.23, "lower_mark_eV": -4.9, "upper_mark_eV": -0.8}}, "states_at_the_fermi_level_per_eV_per_atom": 0.088, "mean_states_per_eV_per_atom_in_ranges_from_the_fermi_level": {"−1.5 to 0 eV": 0.59, "−0.3 to 0 eV": 0.073, "0 to 0.3 eV": 0.15, "0 to 1.5 eV": 0.47}, "shares_at_the_fermi_level_percent": {"Ge 4p": 46, "Th 6d": 25, "Th 5f": 18, "Ge 4s": 5, "the rest": 6}, "states_at_the_fermi_level_per_eV_per_atom_of_its_element": {"Th 6d": 0.089, "Th 5f": 0.064, "Ge 4s": 0.008, "Ge 4p": 0.081}}, "ground_state": {"method": "r²SCAN", "program": "our DFT code", "energy_above_hull_meV_per_atom": 39, "magnetic_order": "none"}, "notes_on_the_results": {"notes": ["Within 1.5 eV of the Fermi level the density of states, per eV and atom and averaged over about 0.1 eV, is highest (1.12) at −1.30 eV. It stays above half of that from −2.83 to −0.78 eV, which reaches beyond those 1.5 eV. Within 1.5 eV of the Fermi level it is lowest (0.041) at −0.05 eV."]}, "run_times": {"this_property": ["Our DFT code, r²SCAN single point with density of states (8 atoms, 9×9×9 k-mesh, 16×16×16 k-mesh for the density of states): 52 s on 16 vCPUs (Intel Xeon)."]}}